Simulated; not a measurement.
{"material": "amorphous SiO₂/largely crystalline HfO₂ with an oxide layer of 75% P and 25% Nd", "family": "dipole layers between amorphous silica and largely crystalline hafnia", "design": {"dopant": "P", "codopant": "Nd", "share": 25}, "added_cations_1e14_per_cm2": {"Nd": 1.81, "P": 5.44}, "method": "Learned potentials made this structure. NEP89 quenched the two films, and PET-MAD relaxed them, and then, with every mass set to 25 u, melted the middle of the stack at 5000 K, held it at 3200 K for 4.5 ps, cooled it to 1400 K in 9 ps and then to 100 K, and relaxed it. r²SCAN in our DFT code at 500 eV (PAW, Γ point, dipole correction) then relaxed it for up to 12 steps, towards 0.12 eV/Å. Atoms tagged 0 stayed where the potentials put them, and those tagged 2 moved as one body. The undoped stacks' and crystalline oxides' values were calculated beforehand in our DFT code, with the same PAW files. A threshold shift is the vacuum step of a blank, which is the same stack with a layer of HfO₂, less this stack's. The learned potential is poor for open 4f shells, so it melted La in place of Nd, and only the DFT relaxation tells the two apart. There Nd is trivalent, with its 4f electrons held in the core, so their levels are left out of the gap. In trials with P alone, no chain of bonds joined the silica to the hafnia in 3 of 16 cells. The shift of such a cell is that of two separate faces with the oxide between them, and not of a bonded gate stack.", "check_against_measurements": "This method missed its check: for six elements, differences between mean shifts were 0.32 V off, where 0.25 was allowed and predicting no change gives 0.44. That supports a large change's direction, and not its size. The other quantities are unchecked. No measured shift was compared for Nd. No measured shift was compared for P.", "limits": "There is no silicon channel, gate metal or fixed charge, and the layer was put at the interface by hand. The potentials have no explicit long-range electrostatics. PET-MAD's energies favour large dipoles more than r²SCAN's do, so it probably exaggerates differences between layers. The slab's free faces can set its gap. The melt's height is fixed by an assumed volume for each oxide, which the added thickness mostly repeats.", "note": "This is one small glass. Its step scatters from glass to glass by 0.6 to 1.2 V, depending on the layer, so only the mean of many is a prediction. A state's shares are as our DFT code divides it among the atoms, and another division would give other shares.", "caution": "Some of these results are doubtful; see the notes after them.", "zero_of_the_shifts": "The blank only adds HfO₂ to HfO₂, which should shift nothing, yet its vacuum step lies 0.26 ± 0.05 V from that of the stack with no layer, for an unknown cause. So the zero of these shifts is unsure by about that much, and those from the blank were mostly more negative than the measured ones.", "threshold_shift_of_all_cells_V": {"mean": -0.706, "standard_error": 0.099, "cells": 126, "mean_from_the_stack_with_no_layer": -0.432}, "r2SCAN": {"vacuum_step_hafnia_less_silica_eV": -0.752, "slab_gap_eV": 4.078, "highest_filled_state_shares": {"O": 0.95, "Si": 0.03, "Hf": 0.0, "P": 0.0, "Nd": 0.02}, "lowest_empty_state_shares": {"O": 0.4, "Si": 0.0, "Hf": 0.6, "P": 0.0, "Nd": 0.0}, "threshold_shift_V": -0.214, "largest_force_left_eV_per_angstrom": 0.063, "dopants": {"Nd": {"effective_coordination_number": 4.89, "oxygen_bond_angstrom": 2.322, "share_of_its_oxygens_on_Si": 0.27, "share_of_its_oxygens_on_Hf": 0.27}, "P": {"effective_coordination_number": 3.9, "oxygen_bond_angstrom": 1.538, "share_of_its_oxygens_on_Si": 0.3, "share_of_its_oxygens_on_Hf": 0.43}}, "Si_O_Si_bridges": 42, "oxygens_on_one_Si": 11, "O_O_bonds": 0}, "HSE06_on_that_structure": {"vacuum_step_hafnia_less_silica_eV": -0.847, "slab_gap_eV": 5.154}, "structure_from_the_learned_potentials": {"cell_angstrom": [10.5, 10.5, 30.0], "elements": "O Si Si Si O O O Si O O O O O O O Si O O Si Si O O Si O O Si O O Si O Si O Si O Si O O O Si O O O O O Si Si O O O Si O O O O Si O O Si O O O O O Si O Si O Si Si Si O O O O Hf O O O Hf Hf O Hf O Hf Hf O O Hf O O O O Hf O O O O Hf Hf O O O Hf O O Hf O O O O Hf O Hf Hf O O Hf Hf Hf O O O O O O O O O Hf O O Hf Hf Hf Hf O O O O Hf O O O O O P O P O O O Nd O O O O O O O O O Nd O O P P O P P O", "tags": "00010101100101010011101101110001011110000001000010010101011110101100010112121211111222221212111212222222112122211212121121221211112122121122211111111111111111111111111111", "positions_angstrom": [[7.743, 0.365, 5.558], [9.655, 6.299, 8.176], [7.18, 1.645, 6.433], [8.972, 7.239, 11.149], [1.966, 5.513, 5.76], [2.865, 3.714, 9.819], [10.245, 7.582, 7.391], [2.288, 9.094, 10.27], [9.168, 8.847, 11.533], [6.762, 8.245, 5.363], [7.498, 1.3, 8.011], [7.242, 9.926, 10.041], [8.402, 5.485, 7.526], [6.565, 8.325, 17.546], [0.429, 5.288, 8.098], [5.9, 10.172, 13.873], [3.124, 0.401, 6.784], [3.268, 7.054, 7.522], [7.513, 9.106, 11.386], [2.401, 3.15, 11.256], [9.012, 4.012, 10.614], [9.973, 4.476, 5.806], [2.806, 5.533, 13.118], [1.996, 7.488, 10.553], [5.882, 6.712, 7.351], [9.566, 2.74, 11.233], [1.316, 10.275, 10.843], [2.541, 10.31, 13.753], [1.796, 0.036, 7.654], [5.55, 1.588, 6.233], [4.544, 6.226, 8.109], [3.802, 6.476, 12.274], [3.195, 3.532, 8.201], [7.244, 4.019, 17.134], [9.628, 3.298, 14.282], [6.619, 9.888, 12.42], [1.627, 3.539, 16.719], [1.057, 1.199, 8.548], [6.973, 10.341, 8.56], [4.412, 6.795, 5.224], [4.245, 4.676, 7.726], [9.366, 8.758, 5.372], [4.045, 2.17, 8.309], [2.115, 4.416, 12.204], [7.913, 9.271, 5.952], [8.308, 4.665, 6.129], [7.144, 5.593, 5.325], [2.264, 9.379, 8.7], [0.922, 2.451, 10.939], [2.872, 6.86, 5.944], [5.365, 10.351, 8.202], [4.504, 6.497, 9.72], [7.734, 9.245, 7.601], [3.838, 8.907, 10.851], [6.051, 6.814, 5.739], [9.508, 1.239, 10.49], [7.751, 3.126, 6.103], [3.289, 1.198, 13.582], [5.061, 8.853, 14.251], [1.536, 6.479, 13.603], [9.878, 6.316, 12.194], [1.903, 3.441, 7.189], [9.354, 6.802, 9.672], [0.908, 4.65, 6.666], [0.08, 2.367, 15.233], [3.634, 7.258, 10.856], [0.64, 10.018, 6.683], [0.274, 8.526, 6.192], [4.538, 0.976, 7.351], [0.568, 1.013, 10.104], [1.712, 7.989, 5.554], [4.898, 0.999, 13.794], [6.077, 4.171, 21.068], [2.175, 5.882, 22.955], [10.142, 2.308, 20.637], [10.148, 2.387, 22.748], [4.684, 9.914, 16.803], [2.176, 9.383, 22.958], [4.577, 2.423, 20.605], [4.744, 5.896, 20.557], [5.974, 2.382, 19.18], [10.2, 5.924, 20.604], [3.402, 2.259, 18.823], [3.642, 9.381, 24.355], [6.306, 0.638, 23.253], [7.421, 2.39, 22.956], [4.894, 5.888, 22.771], [6.306, 7.636, 23.254], [2.552, 2.216, 14.741], [4.937, 0.635, 24.728], [1.065, 5.63, 19.127], [7.752, 4.138, 24.772], [9.748, 9.412, 20.69], [6.118, 5.896, 19.056], [8.508, 2.618, 19.485], [7.419, 9.388, 22.958], [4.333, 6.638, 15.838], [3.642, 2.381, 24.355], [8.898, 2.387, 24.336], [10.191, 7.637, 24.703], [7.75, 0.64, 24.771], [10.147, 5.886, 22.748], [3.64, 5.882, 24.353], [4.893, 9.387, 22.772], [2.907, 9.366, 19.207], [2.066, 0.784, 19.177], [2.494, 7.631, 24.772], [0.228, 9.73, 18.82], [2.494, 4.132, 24.771], [4.937, 7.633, 24.728], [1.062, 0.632, 23.236], [6.1, 7.658, 20.981], [2.2, 7.431, 19.318], [1.062, 4.132, 23.233], [8.041, 9.402, 19.575], [2.493, 0.631, 24.776], [7.103, 4.087, 19.168], [8.898, 5.886, 24.336], [2.516, 4.131, 18.556], [0.837, 0.574, 20.963], [10.192, 4.133, 24.704], [8.89, 7.549, 20.957], [10.189, 0.636, 24.704], [4.937, 4.135, 24.729], [0.871, 7.686, 20.919], [4.894, 2.388, 22.772], [5.528, 9.869, 19.149], [3.553, 7.566, 20.898], [4.398, 9.436, 20.732], [5.8, 4.565, 15.153], [2.176, 2.38, 22.958], [7.525, 7.414, 19.45], [1.061, 7.633, 23.233], [8.897, 9.386, 24.336], [7.304, 0.814, 19.63], [7.42, 5.887, 22.956], [0.38, 4.123, 21.214], [3.51, 6.035, 18.833], [7.752, 7.636, 24.77], [6.306, 4.137, 23.254], [10.147, 9.386, 22.748], [9.922, 7.323, 14.492], [8.83, 0.696, 21.023], [5.999, 0.673, 21.182], [1.351, 8.022, 17.424], [1.526, 2.241, 15.942], [9.524, 2.558, 12.864], [5.917, 9.746, 17.642], [7.004, 0.321, 17.551], [3.514, 4.819, 14.389], [7.792, 5.989, 15.62], [8.05, 8.44, 15.586], [7.328, 7.432, 11.31], [7.165, 10.319, 14.842], [10.03, 9.446, 16.379], [3.176, 2.042, 12.138], [0.953, 2.534, 19.165], [8.563, 5.47, 19.569], [10.312, 4.8, 14.125], [9.409, 7.696, 18.075], [4.011, 4.333, 16.885], [3.171, 8.819, 15.395], [3.424, 0.729, 20.831], [1.683, 1.005, 16.811], [4.383, 5.155, 15.691], [10.472, 8.719, 17.618], [3.507, 4.169, 20.502], [10.468, 6.267, 13.627], [7.28, 4.604, 15.748], [8.12, 3.586, 14.87]]}, "structure_after_r2SCAN": {"cell_angstrom": [10.5, 10.5, 30.0], "elements": "O Si Si Si O O O Si O O O O O O O Si O O Si Si O O Si O O Si O O Si O Si O Si O Si O O O Si O O O O O Si Si O O O Si O O O O Si O O Si O O O O O Si O Si O Si Si Si O O O O Hf O O O Hf Hf O Hf O Hf Hf O O Hf O O O O Hf O O O O Hf Hf O O O Hf O O Hf O O O O Hf O Hf Hf O O Hf Hf Hf O O O O O O O O O Hf O O Hf Hf Hf Hf O O O O Hf O O O O O P O P O O O Nd O O O O O O O O O Nd O O P P O P P O", "tags": "00010101100101010011101101110001011110000001000010010101011110101100010112121211111222221212111212222222112122211212121121221211112122121122211111111111111111111111111111", "positions_angstrom": [[7.743, 0.365, 5.558], [9.655, 6.299, 8.176], [7.18, 1.645, 6.433], [9.081, 7.394, 11.109], [1.966, 5.513, 5.76], [2.889, 3.804, 9.788], [10.245, 7.582, 7.391], [2.364, 9.174, 10.28], [9.35, 9.021, 11.312], [6.762, 8.245, 5.363], [7.498, 1.3, 8.011], [7.201, 9.958, 10.049], [8.402, 5.485, 7.526], [6.754, 8.897, 17.334], [0.429, 5.288, 8.098], [6.018, 10.395, 13.812], [3.124, 0.401, 6.784], [3.268, 7.054, 7.522], [7.696, 9.296, 11.412], [2.443, 3.284, 11.239], [9.084, 4.083, 10.44], [9.973, 4.476, 5.806], [2.9, 5.681, 13.061], [2.082, 7.571, 10.588], [5.882, 6.712, 7.351], [9.642, 2.872, 11.169], [1.441, 10.385, 10.864], [2.626, 10.575, 13.767], [1.796, 0.036, 7.654], [5.55, 1.588, 6.233], [4.544, 6.226, 8.109], [3.953, 6.555, 12.221], [3.195, 3.532, 8.201], [7.445, 4.649, 16.973], [9.736, 3.601, 14.204], [7.024, 10.216, 12.497], [1.778, 4.018, 16.503], [1.057, 1.199, 8.548], [6.973, 10.341, 8.56], [4.412, 6.795, 5.224], [4.245, 4.676, 7.726], [9.366, 8.758, 5.372], [4.045, 2.17, 8.309], [2.166, 4.564, 12.174], [7.913, 9.271, 5.952], [8.308, 4.665, 6.129], [7.144, 5.593, 5.325], [2.264, 9.379, 8.7], [0.98, 2.557, 10.906], [2.872, 6.86, 5.944], [5.365, 10.351, 8.202], [4.559, 6.547, 9.698], [7.734, 9.245, 7.601], [3.935, 8.996, 10.794], [6.051, 6.814, 5.739], [9.574, 1.319, 10.526], [7.751, 3.126, 6.103], [3.413, 1.428, 13.553], [5.109, 9.088, 13.919], [1.686, 6.702, 13.515], [10.04, 6.51, 12.119], [1.903, 3.441, 7.189], [9.31, 6.842, 9.643], [0.908, 4.65, 6.666], [0.208, 2.701, 15.151], [3.732, 7.35, 10.83], [0.64, 10.018, 6.683], [0.274, 8.526, 6.192], [4.538, 0.976, 7.351], [0.628, 1.081, 10.128], [1.712, 7.989, 5.554], [5.03, 1.237, 13.705], [6.149, 4.795, 20.862], [2.241, 6.508, 22.737], [10.222, 2.929, 20.422], [10.214, 3.012, 22.531], [4.812, 10.36, 16.544], [2.242, 10.008, 22.74], [4.667, 3.009, 20.396], [4.808, 6.502, 20.338], [6.064, 3.006, 18.973], [10.277, 6.546, 20.392], [3.493, 2.839, 18.651], [3.708, 10.007, 24.138], [6.372, 1.264, 23.036], [7.487, 3.015, 22.738], [4.96, 6.513, 22.553], [6.372, 8.262, 23.036], [2.686, 2.514, 14.652], [5.003, 1.261, 24.51], [1.137, 6.252, 18.924], [7.818, 4.764, 24.554], [9.844, 10.037, 20.468], [6.187, 6.518, 18.851], [8.589, 3.257, 19.297], [7.485, 10.013, 22.741], [4.461, 6.953, 15.592], [3.708, 3.006, 24.138], [8.964, 3.012, 24.118], [10.257, 8.262, 24.485], [7.816, 1.265, 24.553], [10.213, 6.511, 22.53], [3.707, 6.507, 24.135], [4.959, 10.012, 22.554], [3.024, 9.964, 18.986], [2.166, 1.363, 18.989], [2.56, 8.256, 24.554], [0.352, 10.252, 18.587], [2.56, 4.757, 24.553], [5.003, 8.258, 24.511], [1.128, 1.257, 23.018], [6.181, 8.291, 20.778], [2.284, 8.041, 19.126], [1.128, 4.757, 23.016], [8.174, 10.019, 19.316], [2.559, 1.257, 24.558], [7.187, 4.714, 18.99], [8.964, 6.511, 24.118], [2.587, 4.697, 18.392], [0.909, 1.177, 20.737], [10.258, 4.759, 24.486], [8.982, 8.187, 20.74], [10.255, 1.262, 24.486], [5.003, 4.761, 24.512], [0.956, 8.305, 20.718], [4.96, 3.014, 22.555], [5.644, 10.419, 18.887], [3.638, 8.172, 20.686], [4.512, 10.039, 20.494], [5.901, 4.846, 15.01], [2.242, 3.006, 22.74], [7.589, 8.044, 19.275], [1.127, 8.258, 23.016], [8.964, 10.011, 24.118], [7.39, 1.429, 19.394], [7.487, 6.512, 22.739], [0.453, 4.745, 20.994], [3.579, 6.642, 18.615], [7.818, 8.262, 24.552], [6.372, 4.763, 23.036], [10.213, 10.012, 22.531], [10.107, 7.658, 14.358], [8.912, 1.311, 20.79], [6.084, 1.273, 20.944], [1.498, 8.584, 17.169], [1.663, 2.663, 15.836], [9.628, 2.838, 12.803], [6.072, 10.313, 17.371], [7.069, 0.969, 17.338], [3.592, 5.007, 14.349], [7.854, 6.387, 15.183], [8.301, 8.716, 15.52], [7.484, 7.628, 11.492], [7.126, 10.475, 14.956], [10.175, 9.995, 16.107], [3.266, 2.201, 12.079], [1.058, 3.153, 18.974], [8.626, 6.113, 19.38], [10.427, 5.097, 14.097], [9.529, 8.258, 17.759], [4.188, 4.758, 16.837], [3.381, 9.086, 15.291], [3.521, 1.315, 20.644], [1.797, 1.491, 16.785], [4.509, 5.465, 15.563], [10.617, 9.289, 17.354], [3.587, 4.771, 20.293], [10.622, 6.539, 13.557], [7.397, 5.015, 15.52], [8.219, 3.905, 14.753]]}, "notes_on_the_results": {"known_limit": "Where our DFT code holds a lanthanide's 4f shell in the core, it uses pslibrary's PAW files with an added f projector. That projector was set by agreement with VASP, so a repeat in VASP isn't wholly independent. "}, "run_times": ["melt and quench of 2 cells with the learned potential PET-MAD, 64 runs (170 atoms): 2,519 to 5,143 s each on 4 vCPUs (AMD EPYC, Intel Xeon).", "r²SCAN relaxation in our DFT code, 127 runs (170 atoms): 147 to 1,183 s each on 16 vCPUs (AMD EPYC, Intel Xeon).", "HSE06 single point in our DFT code, 4 runs (170 atoms): 701 to 963 s each on 16 vCPUs (Intel Xeon).", "r²SCAN relaxation in our DFT code (170 atoms): 905 s on 16 vCPUs (Intel Xeon)."]}